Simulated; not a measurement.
{"formula": "La3MgPd12", "space_group": "P4/mmm", "property": "plasma frequency and Fermi velocity", "method": {"name": "r²SCAN", "program": "The DFT code and BoltzTraP2 26.3.1", "known_error": "In our tests on 28 metals, its plasma frequencies missed the measured ones by 13% in the median and were mostly too high, most of all in the magnets Fe and FeSn, at 1.7 and 2.6 times the measured."}, "notes": ["BoltzTraP2 interpolated the bands from 1224 irreducible k-points. The sums over the Fermi surface are at 300 K, without spin–orbit coupling. The plasma frequency is Drude's, unscreened. All electrons are taken to have one mean free path λ, which isn't calculated. Correlations that make electrons heavier are left out."], "values": {"plasma_frequency_eV": 3.65, "rms_fermi_velocity_1e5_m_per_s": 4.34, "resistivity_times_mean_free_path_1e-16_ohm_m2": 19.6, "lowest_plasma_frequency_eV": 2.91, "highest_plasma_frequency_eV": 3.96, "resistivity_times_mean_free_path_along_best_axis_1e-16_ohm_m2": 16.2, "resistivity_times_mean_free_path_along_worst_axis_1e-16_ohm_m2": 33.7}, "structure": {"cell": {"a": 4.178, "c": 16.264}, "sites": [["La", "1a", 0, 0, 0], ["La", "2g", 0, 0, 0.2618], ["Mg", "1b", 0, 0, 0.5], ["Pd", "1c", 0.5, 0.5, 0], ["Pd", "1d", 0.5, 0.5, 0.5], ["Pd", "2h", 0.5, 0.5, 0.2576], ["Pd", "4i", 0, 0.5, 0.1291], ["Pd", "4i", 0, 0.5, 0.3887]], "relaxed_in": "r²SCAN", "starting_structure": "a calculated one from the Alexandria database"}, "ground_state": {"method": "r²SCAN", "program": "dft", "energy_above_hull_meV_per_atom": 15, "magnetic_order": "none"}, "notes_on_the_results": {"notes": ["The plasma frequency is 3.96 eV in the ab plane and 2.91 along c, with a root mean square of 3.65. On their own k-mesh, these sums have 0.48 states per eV and atom at the Fermi level.", "The resistivity times λ is 16.2 × 10⁻¹⁶ Ω m² in the ab plane and 33.7 along c, with a harmonic mean of 19.6."]}, "run_times": {"this_property": ["r²SCAN single point with band energies, 10 runs (16 atoms, 196 k-points): from 17 s (bands at 40 k-points) to 90 s (bands at 507 k-points) on 16 vCPUs, summing to 7.7 min.", "BoltzTraP2, band interpolation and Boltzmann transport, 5 runs (16 atoms): from 8 s (9 bands, 84 irreducible k-points) to 24 s (10 bands, 1,224 irreducible k-points) on 4 vCPUs (Intel Xeon), summing to 61 s.", "Together these used 2.1 vCPU-hours."]}}